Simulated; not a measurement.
{"material": "amorphous Ta₁O₁.₅₂N₀.₆₅ on monolayer MoS₂", "family": "amorphous insulators on monolayer channels", "design": {"channel": "MoS2", "host": "Ta", "guest": null, "share": 0.5, "nitrogen": 0.3}, "what": "one periodic stack of amorphous Ta₁O₁.₅₂N₀.₆₅ and monolayer MoS₂, with two interfaces", "formula": "Mo12Ta35H8N23O57S24", "method": "A stack is periodic, with one perfect trigonal prismatic sheet of 12 formula units between the two faces of a film of the insulator. The film was melted and quenched alone by the learned potential PET-MAD, with every mass set to 25 u, and four hydrogens on each face, which extra anions balance (two H₂O in an oxide). Restraints kept it within 21 Å, the anions apart, and each hydrogen on an anion near its face. That potential, with D3's dispersion, laid the sheet on the film and set the stack's height. Then r²SCAN+rVV10 relaxed its atoms for up to about eight steps at Γ, and r²SCAN at one other k-point lined up the sheet and the film's middle by the potentials at their atoms. The insulator's edges are medians over 6 cells of the glass alone, which PET-MAD quenched and r²SCAN relaxed. They are from PBE0 with 1/ε∞ of exact exchange, in one snapshot of PET-MAD's zero-point and 300 K vibrations. The sheet is cut from the 2H crystal, as r²SCAN+rVV10 relaxes that. Its edges are the free sheet's in HSE06, each moved as spin–orbit coupling moves r²SCAN's. The code is our DFT code, but for the crystal, the spin–orbit shifts and the glass's ε∞, which are VASP's.", "check_against_measurements": {"summary": "This method failed its check, against 20 barriers for holes by photoemission on MoS₂ and WS₂ of one or more layers. A change of insulator was 1.31 eV off (root mean square), where 0.5 was allowed and predicting no change gives 1.28. The values were 1.0 eV off, and the worst, one each of TiO₂ and ZnO, 2.5 eV. Three changes of channel on silica were 0.95 eV off, against 0.57. Six conduction edges by internal photoemission were from 0.4 eV too low to 1.4 eV too high. These figures are from before hydrogen was tethered to the anions in the melt. The channel's gap, which the barrier for electrons subtracts, is unchecked, as are the density, the permittivity and the bonds.", "properties": {}}, "caveats": ["The barriers rest on the dipoles of the film's faces, which the potential and the assumed amount of hydrogen set, and the standard errors leave that out. The potential feels no long-range field, and nothing keeps a film unpolarised. So a stack's barriers are for the film's middle, between faces whose own can differ by 2 eV. An insulator that is grown on a sheet may meet it quite differently, and its screening of the sheet's gap isn't included.", "A stack has a gap if r²SCAN gives it over 0.3 eV at its one k-point. The others are averaged in, and the mean is unsound if they are the majority.", "By our own rule, a cell is partly crystallised if its cations' strongest Bragg peak is over half a perfect crystal's. Glassy ones have 0.15 to 0.4 of it, and some lie between.", "The hybrid's gaps of these glasses can miss those of real films by about 2 eV either way. Silica's is 9.9 eV against a measured 8.9 (Afanas'ev and Stesmans, 2000).", "The quick quench leaves defects in some films, such as molecules of water, or silicon with under four anions."], "this_stack": {"electron_barrier_ev": 0.531, "hole_barrier_ev": 1.186, "r2scan_gap_at_one_k_point_ev": 1.897}, "mean_of_all_stacks": {"electron_barrier_ev": 0.726, "hole_barrier_ev": 0.997, "percent_with_a_gap": 93.75}, "partly_crystallised": false, "strongest_bragg_peak_of_the_cations": 0.318, "closest_pair_across_without_hydrogen": {"atoms": "S–O", "angstrom": 3.03}, "hydrogens_on_no_anion": 0, "quench_ps": 14.1, "structure_from_learned_potential": {"lattice_angstrom": [[11.0, 0.0, 0.0], [-5.5, 9.526, 0.0], [0.0, 0.0, 25.934]], "sites_fractional": [["Mo", 0.1571, 0.6389, 0.0603], ["S", 0.8249, 0.3057, 0.9992], ["S", 0.8243, 0.3088, 0.1189], ["Mo", 0.3251, 0.9729, 0.0602], ["S", 0.9929, 0.6407, 0.9992], ["S", 0.9907, 0.6403, 0.119], ["Mo", 0.1584, 0.1391, 0.0606], ["S", 0.8237, 0.8061, 0.9998], ["S", 0.8245, 0.8054, 0.1198], ["Mo", 0.3251, 0.4731, 0.0601], ["S", 0.9907, 0.1381, 0.001], ["S", 0.9909, 0.1399, 0.1203], ["Mo", 0.4916, 0.8057, 0.0604], ["S", 0.158, 0.4729, 0.0003], ["S", 0.1577, 0.473, 0.1201], ["Mo", 0.4919, 0.306, 0.0597], ["S", 0.159, 0.9737, 0.0], ["S", 0.158, 0.9722, 0.12], ["Mo", 0.6574, 0.6394, 0.0597], ["S", 0.3243, 0.3049, 0.0007], ["S", 0.3264, 0.307, 0.1202], ["Mo", 0.8236, 0.9715, 0.0604], ["S", 0.491, 0.64, 0.0001], ["S", 0.4914, 0.6399, 0.1199], ["Mo", 0.6577, 0.1391, 0.0596], ["S", 0.324, 0.8043, 0.002], ["S", 0.3244, 0.8064, 0.1203], ["Mo", 0.8245, 0.4739, 0.0586], ["S", 0.4912, 0.1386, 0.9997], ["S", 0.4923, 0.1403, 0.1198], ["Mo", 0.9913, 0.8063, 0.0594], ["S", 0.6565, 0.4729, 0.9992], ["S", 0.6587, 0.4732, 0.1189], ["Mo", 0.9911, 0.3064, 0.06], ["S", 0.6577, 0.9716, 1.0], ["S", 0.6572, 0.9729, 0.1201], ["Ta", 0.0384, 0.1099, 0.8464], ["Ta", 0.3325, 0.0285, 0.5441], ["O", 0.6389, 0.352, 0.2383], ["N", 0.4446, 0.0005, 0.4998], ["O", 0.9219, 0.6349, 0.4878], ["O", 0.9004, 0.8987, 0.4891], ["O", 0.835, 0.4055, 0.8506], ["N", 0.6514, 0.4223, 0.7708], ["O", 0.0867, 0.2508, 0.3897], ["Ta", 0.5002, 0.416, 0.7308], ["O", 0.1747, 0.6209, 0.8071], ["N", 0.5402, 0.2959, 0.8752], ["N", 0.7006, 0.2019, 0.7506], ["Ta", 0.7797, 0.3839, 0.7086], ["O", 0.8877, 0.7498, 0.2768], ["Ta", 0.7782, 0.4016, 0.3735], ["O", 0.2096, 0.0884, 0.6121], ["O", 0.4455, 0.0382, 0.6852], ["O", 0.4813, 0.9955, 0.3897], ["O", 0.2882, 0.1694, 0.4139], ["Ta", 0.5456, 0.0165, 0.7363], ["O", 0.7063, 0.5005, 0.3306], ["Ta", 0.5326, 0.9284, 0.4512], ["O", 0.3186, 0.1805, 0.5147], ["O", 0.7916, 0.164, 0.2256], ["O", 0.1795, 0.0039, 0.7001], ["O", 0.4248, 0.7032, 0.8535], ["O", 0.0125, 0.9685, 0.7836], ["N", 0.43, 0.0334, 0.7962], ["O", 0.143, 0.9065, 0.5187], ["Ta", 0.0448, 0.6422, 0.7607], ["O", 0.6949, 0.9796, 0.7124], ["O", 0.3749, 0.2084, 0.7432], ["O", 0.4651, 0.8233, 0.7678], ["Ta", 0.7996, 0.6729, 0.6644], ["O", 0.8879, 0.1892, 0.5712], ["O", 0.9023, 0.6758, 0.7927], ["O", 0.3399, 0.4477, 0.9012], ["O", 0.6703, 0.9606, 0.5128], ["N", 0.5826, 0.669, 0.3723], ["O", 0.5854, 0.3323, 0.6757], ["O", 0.0468, 0.4174, 0.5112], ["O", 0.8405, 0.6406, 0.8889], ["N", 0.8738, 0.8602, 0.6929], ["N", 0.6331, 0.3844, 0.4324], ["O", 0.0023, 0.1247, 0.6881], ["Ta", 0.731, 0.7824, 0.4163], ["N", 0.9431, 0.4302, 0.7565], ["O", 0.0913, 0.2565, 0.8923], ["O", 0.7222, 0.5584, 0.603], ["O", 0.7056, 0.9395, 0.4194], ["O", 0.9965, 0.7959, 0.6217], ["O", 0.4717, 0.1769, 0.5979], ["N", 0.8949, 0.5946, 0.6974], ["Ta", 0.6586, 0.1968, 0.2607], ["Ta", 0.4213, 0.3094, 0.4608], ["O", 0.552, 0.4034, 0.5301], ["Ta", 0.7463, 0.5471, 0.2615], ["O", 0.6876, 0.1286, 0.8547], ["Ta", 0.1241, 0.7303, 0.6329], ["Ta", 0.7171, 0.5003, 0.4903], ["Ta", 0.0167, 0.818, 0.4657], ["O", 0.901, 0.5393, 0.2288], ["O", 0.7327, 0.8428, 0.7905], ["O", 0.2774, 0.8692, 0.5999], ["O", 0.8607, 0.3185, 0.4244], ["Ta", 0.1527, 0.6596, 0.3799], ["O", 0.9801, 0.1652, 0.4809], ["Ta", 0.3895, 0.0093, 0.3293], ["O", 0.3099, 0.6735, 0.3445], ["N", 0.7737, 0.379, 0.5373], ["Ta", 0.8566, 0.0284, 0.5265], ["Ta", 0.8407, 0.2702, 0.8044], ["Ta", 0.2212, 0.0265, 0.775], ["O", 0.425, 0.5144, 0.7691], ["Ta", 0.8411, 0.7633, 0.8407], ["Ta", 0.2188, 0.2157, 0.3545], ["O", 0.6887, 0.6541, 0.4722], ["N", 0.6359, 0.6176, 0.8425], ["N", 0.082, 0.0516, 0.3166], ["O", 0.9206, 0.9396, 0.8808], ["O", 0.9053, 0.969, 0.5899], ["N", 0.1717, 0.8402, 0.7936], ["O", 0.0655, 0.5588, 0.6019], ["O", 0.1919, 0.8526, 0.3267], ["Ta", 0.39, 0.5694, 0.3866], ["Ta", 0.5367, 0.6879, 0.8037], ["O", 0.1676, 0.5201, 0.4198], ["Ta", 0.6915, 0.4562, 0.8452], ["O", 0.2227, 0.1383, 0.8335], ["N", 0.8006, 0.3423, 0.6363], ["O", 0.3683, 0.163, 0.3246], ["Ta", 0.5129, 0.1115, 0.8633], ["Ta", 0.9273, 0.3744, 0.5695], ["O", 0.1557, 0.7975, 0.4263], ["O", 0.6241, 0.5965, 0.6974], ["Ta", 0.6524, 0.3598, 0.5966], ["N", 0.3752, 0.9185, 0.888], ["O", 0.1737, 0.7183, 0.7014], ["Ta", 0.3587, 0.1622, 0.6633], ["N", 0.9694, 0.5489, 0.3567], ["N", 0.4889, 0.0245, 0.2695], ["N", 0.7178, 0.2499, 0.3284], ["O", 0.3683, 0.3357, 0.667], ["N", 0.9323, 0.1551, 0.7972], ["Ta", 0.8621, 0.9965, 0.7387], ["O", 0.3245, 0.4112, 0.3374], ["N", 0.6228, 0.6046, 0.2286], ["Ta", 0.3255, 0.8107, 0.8214], ["Ta", 0.0229, 0.996, 0.6451], ["O", 0.4252, 0.742, 0.4422], ["Ta", 0.0263, 0.332, 0.4434], ["Ta", 0.0164, 0.8635, 0.3273], ["N", 0.9205, 0.8217, 0.3937], ["N", 0.3789, 0.4459, 0.4447], ["H", 0.6352, 0.7017, 0.2317], ["H", 0.5263, 0.5354, 0.2151], ["H", 0.9937, 0.6193, 0.2308], ["H", 0.8913, 0.2246, 0.2231], ["H", 0.3597, 0.871, 0.9231], ["H", 0.4034, 0.4179, 0.8882], ["H", 0.1901, 0.3404, 0.898], ["H", 0.3669, 0.5391, 0.8864]]}, "structure_after_r2scan": {"lattice_angstrom": [[11.0, 0.0, 0.0], [-5.5, 9.526, 0.0], [0.0, 0.0, 25.934]], "sites_fractional": [["Mo", 0.1589, 0.624, 0.0583], ["S", 0.828, 0.2917, 0.9968], ["S", 0.8264, 0.2936, 0.1171], ["Mo", 0.3265, 0.958, 0.0576], ["S", 0.9944, 0.6257, 0.9969], ["S", 0.9923, 0.6253, 0.1172], ["Mo", 0.1601, 0.1246, 0.0583], ["S", 0.8261, 0.7921, 0.9978], ["S", 0.8274, 0.7913, 0.1182], ["Mo", 0.3266, 0.4581, 0.0581], ["S", 0.9927, 0.1236, 0.9985], ["S", 0.9933, 0.1251, 0.1186], ["Mo", 0.4941, 0.7918, 0.0586], ["S", 0.1598, 0.4582, 0.9982], ["S", 0.1594, 0.4576, 0.1185], ["Mo", 0.4937, 0.2919, 0.0571], ["S", 0.1601, 0.959, 0.9972], ["S", 0.1601, 0.9575, 0.118], ["Mo", 0.6603, 0.625, 0.0579], ["S", 0.3255, 0.291, 0.9979], ["S", 0.3279, 0.2915, 0.1181], ["Mo", 0.8264, 0.958, 0.0584], ["S", 0.4935, 0.6256, 0.9982], ["S", 0.4937, 0.6245, 0.1184], ["Mo", 0.661, 0.1251, 0.0572], ["S", 0.3263, 0.7886, 0.9991], ["S", 0.3261, 0.7918, 0.1185], ["Mo", 0.8267, 0.4589, 0.0567], ["S", 0.4937, 0.1244, 0.9966], ["S", 0.4943, 0.1255, 0.1173], ["Mo", 0.9936, 0.792, 0.0573], ["S", 0.6598, 0.4594, 0.9969], ["S", 0.6603, 0.4577, 0.1175], ["Mo", 0.9932, 0.2914, 0.0579], ["S", 0.6602, 0.9571, 0.9976], ["S", 0.6601, 0.9593, 0.1183], ["Ta", 0.0254, 0.1166, 0.846], ["Ta", 0.3162, 0.0468, 0.5437], ["O", 0.672, 0.3622, 0.2414], ["N", 0.4474, 0.058, 0.4961], ["O", 0.9138, 0.6381, 0.492], ["O", 0.858, 0.8794, 0.4941], ["O", 0.8268, 0.4175, 0.8511], ["N", 0.6426, 0.4366, 0.7713], ["O", 0.1046, 0.2322, 0.3969], ["Ta", 0.4974, 0.4329, 0.7296], ["O", 0.1541, 0.6327, 0.8114], ["N", 0.5353, 0.3089, 0.8773], ["N", 0.6916, 0.2148, 0.7524], ["Ta", 0.7724, 0.3892, 0.7069], ["O", 0.9396, 0.7396, 0.29], ["Ta", 0.8098, 0.4013, 0.3763], ["O", 0.1999, 0.0951, 0.611], ["O", 0.4328, 0.0486, 0.6874], ["O", 0.5171, 0.0406, 0.3919], ["O", 0.3097, 0.1113, 0.4113], ["Ta", 0.5349, 0.03, 0.7387], ["O", 0.7434, 0.5044, 0.3358], ["Ta", 0.5189, 0.9507, 0.4543], ["O", 0.3019, 0.1954, 0.5127], ["O", 0.7923, 0.1482, 0.2213], ["O", 0.1707, 0.0257, 0.7003], ["O", 0.4083, 0.706, 0.8521], ["O", 0.0041, 0.9801, 0.7844], ["N", 0.422, 0.0509, 0.7983], ["O", 0.1312, 0.9189, 0.5167], ["Ta", 0.0357, 0.6557, 0.7584], ["O", 0.6832, 0.9903, 0.7131], ["O", 0.3703, 0.2233, 0.7431], ["O", 0.4557, 0.8385, 0.7697], ["Ta", 0.7942, 0.682, 0.662], ["O", 0.8761, 0.1881, 0.5732], ["O", 0.8996, 0.691, 0.7921], ["O", 0.3216, 0.4497, 0.9019], ["O", 0.6481, 0.9751, 0.5159], ["N", 0.5637, 0.6482, 0.3672], ["O", 0.5814, 0.3419, 0.675], ["O", 0.0562, 0.4102, 0.5148], ["O", 0.8319, 0.6527, 0.8875], ["N", 0.8667, 0.8678, 0.6934], ["N", 0.6524, 0.3659, 0.4317], ["O", 0.9865, 0.1327, 0.6863], ["Ta", 0.7008, 0.7612, 0.4152], ["N", 0.937, 0.4402, 0.7559], ["O", 0.0728, 0.2657, 0.89], ["O", 0.7149, 0.5587, 0.6019], ["O", 0.6601, 0.9069, 0.4247], ["O", 0.9914, 0.8048, 0.6224], ["O", 0.4606, 0.1844, 0.5987], ["N", 0.8807, 0.6004, 0.6978], ["Ta", 0.685, 0.2031, 0.2628], ["Ta", 0.4297, 0.263, 0.455], ["O", 0.5522, 0.3861, 0.5279], ["Ta", 0.7876, 0.5544, 0.2661], ["O", 0.6756, 0.1392, 0.8554], ["Ta", 0.1226, 0.7419, 0.6287], ["Ta", 0.7145, 0.4916, 0.4872], ["Ta", 0.9883, 0.8199, 0.4685], ["O", 0.9386, 0.5465, 0.2303], ["O", 0.7232, 0.852, 0.7898], ["O", 0.2752, 0.8827, 0.5954], ["O", 0.8857, 0.311, 0.4257], ["Ta", 0.1946, 0.6782, 0.3906], ["O", 0.973, 0.1522, 0.4853], ["Ta", 0.4051, 0.037, 0.3348], ["O", 0.3061, 0.6497, 0.3427], ["N", 0.7774, 0.3815, 0.5373], ["Ta", 0.8345, 0.0264, 0.5288], ["Ta", 0.8359, 0.2849, 0.8047], ["Ta", 0.22, 0.0448, 0.775], ["O", 0.416, 0.5267, 0.7669], ["Ta", 0.8338, 0.7773, 0.8396], ["Ta", 0.2463, 0.2069, 0.36], ["O", 0.6579, 0.6268, 0.4686], ["N", 0.6283, 0.6305, 0.8414], ["N", 0.1188, 0.0298, 0.329], ["O", 0.9065, 0.9484, 0.8813], ["O", 0.889, 0.9669, 0.5909], ["N", 0.174, 0.8548, 0.7845], ["O", 0.0613, 0.5702, 0.5982], ["O", 0.2363, 0.8474, 0.3378], ["Ta", 0.3697, 0.5236, 0.3716], ["Ta", 0.5261, 0.6974, 0.8033], ["O", 0.2075, 0.5095, 0.4227], ["Ta", 0.6839, 0.4692, 0.8459], ["O", 0.212, 0.1447, 0.8356], ["N", 0.799, 0.3482, 0.6364], ["O", 0.4122, 0.2092, 0.325], ["Ta", 0.5026, 0.1219, 0.866], ["Ta", 0.9286, 0.3782, 0.5699], ["O", 0.1204, 0.813, 0.4199], ["O", 0.6168, 0.6078, 0.6939], ["Ta", 0.6476, 0.3622, 0.5947], ["N", 0.3565, 0.9248, 0.8881], ["O", 0.1615, 0.7217, 0.6974], ["Ta", 0.3512, 0.175, 0.6633], ["N", 0.0053, 0.5594, 0.3741], ["N", 0.5077, 0.0423, 0.2777], ["N", 0.7745, 0.2667, 0.3259], ["O", 0.3624, 0.3479, 0.666], ["N", 0.9171, 0.1599, 0.7962], ["Ta", 0.8501, 0.0057, 0.7379], ["O", 0.3041, 0.3836, 0.3214], ["N", 0.6789, 0.6313, 0.234], ["Ta", 0.3116, 0.8168, 0.8229], ["Ta", 0.0131, 0.0053, 0.6452], ["O", 0.3626, 0.7789, 0.4457], ["Ta", 0.0491, 0.3259, 0.4468], ["Ta", 0.0444, 0.8428, 0.3473], ["N", 0.8955, 0.8167, 0.3976], ["N", 0.382, 0.3813, 0.4205], ["H", 0.7048, 0.7333, 0.2352], ["H", 0.5792, 0.5704, 0.2213], ["H", 0.0319, 0.6253, 0.2347], ["H", 0.8925, 0.188, 0.2224], ["H", 0.336, 0.8809, 0.924], ["H", 0.3828, 0.4139, 0.8919], ["H", 0.1713, 0.3493, 0.8963], ["H", 0.3546, 0.5422, 0.8866]]}, "definitions": "The barrier for holes is the channel's valence edge less the insulator's, and that for electrons is the insulator's conduction edge less the channel's. By our own rule, the glass's valence edge passes over one filled level for every 20 anions, which in oxides usually puts it 0.2 to 0.7 eV under the highest, and with nitrogen can put it further. Its conduction edge passes over up to as many empty levels that are spread over fewer than ten atoms.", "run_times": ["r²SCAN and HSE06 on the channel in our DFT code, 2 runs (3 to 12 atoms): 8 to 30 s each on 16 vCPUs (AMD EPYC, Intel Xeon).", "melt, quench and vibrations of the glass with PET-MAD, 6 runs (98 atoms): 1,614 to 2,679 s each on 4 vCPUs (AMD EPYC).", "r²SCAN relaxation of the glass in our DFT code, 6 runs (98 atoms): 198 to 735 s each on 16 vCPUs (AMD EPYC, Intel Xeon).", "levels of the glass in our DFT code, once with HSE06 and twice with dielectric-dependent PBE0, 6 runs (98 atoms): 195 to 745 s each on 16 vCPUs (AMD EPYC, Intel Xeon).", "melt and quench of the film with PET-MAD, 16 runs (123 atoms): 758 to 1,588 s each on 4 vCPUs (AMD EPYC, Intel Xeon).", "relaxation of the sheet on the film with PET-MAD and D3, 16 runs (159 atoms): 485 to 645 s each on 4 vCPUs (AMD EPYC).", "r²SCAN+rVV10 relaxation of the stack in our DFT code, 16 runs (159 atoms): 63 to 234 s each on 16 vCPUs (AMD EPYC, Intel Xeon)."]}